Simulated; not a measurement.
{"formula": "CuN2F2", "space_group": "C2/m", "property": "electric field gradients and quadrupole couplings", "method": {"name": "r²SCAN+rVV10", "program": "dft", "known_error": "In our tests on 74 crystals, none a known magnet or with a U, 83 quadrupole couplings lay typically 10% from the measured ones, but small ones can be far off, and in four salts with nearly degenerate d orbitals Fe's Mössbauer splittings were mostly 1.6 to 3 times too large."}, "notes": ["The gradients are for atoms at rest. Vzz is the tensor's principal value of largest size. A coupling is the size of eQVzz/h, for the isotope's tabulated quadrupole moment Q (Stone, IAEA, INDC(NDS)-0833, 2021).", "The gradients are those of the magnetic state, whose order, uneven filling of the orbitals or slight distortion can give a site a gradient or an asymmetry that the structure's symmetry forbids. Where it makes a site's atoms differ, the largest is given. An NQR line leaves out the hyperfine field of that order, which would split it.", "The remaining notes are on the crystal's structure and ground state.", "Without a U, the gap in r²SCAN+rVV10 of a compound with moments on an open d shell can be several times too narrow.", "r²SCAN+rVV10 can choose the wrong magnetic order, or give one to a crystal that really has none."], "structure": {"cell": {"a": 6.167, "b": 2.944, "c": 7.69, "beta": 101.22}, "sites": [["Cu", "2a", 0, 0, 0], ["N", "4i", 0.0214, 0, 0.4343], ["F", "4i", 0.3351, 0, 0.8794]], "relaxed_in": "r²SCAN+rVV10", "starting_structure": "a calculated one from the Alexandria database"}, "values": {"sites": {"Cu": {"Vzz_1e21_V_per_m2": -18.8, "asymmetry": 0.21, "Vzz_axis": "at 89° to its shortest bond (to F)", "isotope": "63Cu", "quadrupole_coupling_size_MHz": 100, "highest_NQR_line_MHz": 50.4}, "N": {"Vzz_1e21_V_per_m2": -11.4, "asymmetry": 0.01, "isotope": "14N", "quadrupole_coupling_size_MHz": 5.65, "highest_NQR_line_MHz": 4.26}, "F": {"Vzz_1e21_V_per_m2": -8.14, "asymmetry": 0.7}}}, "ground_state": {"method": "r²SCAN+rVV10", "program": "dft", "energy_above_hull_meV_per_atom": 73, "magnetic_order": "antiferromagnetic"}, "notes_on_the_results": {"notes": ["By Löwdin's projections, Cu's d orbitals hold 9.19 electrons, and dxy + dx²−y² − (dxz + dyz)/2 − dz² is −0.72, with z along the axis of Vzz. These counts move charge from anions to cations, so they compare only between sites with like neighbours, and to about 0.03 electron. A positive imbalance makes Vzz more positive, but uneven p orbitals, which aren't counted, often outweigh it."]}, "run_times": {"this_property": ["r²SCAN+rVV10 single point with electric field gradients (20 atoms, 200 k-points, spin-polarised): 40 s on 16 vCPUs (AMD EPYC).", "r²SCAN+rVV10 single point (20 atoms, 200 k-points, spin-polarised): 47 s on 16 vCPUs (AMD EPYC).", "Together these used 23 vCPU-minutes."]}}